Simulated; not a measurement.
{"formula": "NaRhCl4", "space_group": "C2/c", "property": "orbital make-up of the electronic states", "method": {"name": "r²SCAN+rVV10, with Löwdin's projections of the states", "program": "our DFT code", "known_error": "In our tests on 61 crystals, our DFT code and VASP agreed within 0.05 eV on a centre and 1 point on a share nine times in ten, but another choice of orbitals often changes a share by 10 to 60% of itself, and typically moves a centre by 0.1 eV, or by 0.3 for an early metal's d and 0.7 for a metal's p."}, "notes": ["Our DFT code projects the states on free atoms' orbitals, made orthogonal by Löwdin's method, and our own script averages over energy, so counts and shares are approximate.", "A shell's centre is the mean energy of the middle 80% of its filled states, over all its element's atoms, and its marks are the means around their 10% and 90% points. Its count includes its share of the bonds, so a formally empty shell has one too.", "Energies are from the valence-band top, and states are counted down to −12 eV, or −17 for Cl 3p. A shell may have gaps between its marks, so its centre is a mean and needn't be a level. Weight in a distant band can pull a mark far out, and the centre too.", "The shares of the highest filled and the lowest empty state are means over any states that are degenerate with them. Those within 0.3 eV can differ, since a flatter band nearby can outweigh that state.", "The rest of the states lies in shells that aren't named, such as most elements' outer s, or in no orbital, as between the atoms. Most metals' empty p shells aren't projected on, so their neighbours' counts and shares take in part of that weight.", "The remaining notes are on the crystal's structure and ground state.", "In our tests on compounds of Rh, Ir, Pd, Pt or Au with oxygen or a halogen, the gap in r²SCAN+rVV10 was typically 30 to 50% narrower than HSE06's, which may itself be too wide."], "structure": {"cell": {"a": 7.127, "b": 15.106, "c": 6, "beta": 120.18}, "sites": [["Na", "4e", 0, 0.1912, 0.25], ["Rh", "4e", 0, 0.4421, 0.25], ["Cl", "8f", 0.2125, 0.447, 0.7007], ["Cl", "8f", 0.2246, 0.3339, 0.2311]], "relaxed_in": "r²SCAN+rVV10", "starting_structure": "a calculated one from the Alexandria database"}, "values": {"filled_shells": {"Rh 4d": {"electrons_per_atom": 7.6, "centre_eV": -2.11, "lower_mark_eV": -4.9, "upper_mark_eV": -0.2}, "Cl 3p": {"electrons_per_atom": 5.4, "centre_eV": -2.67, "lower_mark_eV": -4.9, "upper_mark_eV": -0.7}}, "shares_within_0.3_eV_of_the_valence_band_top_percent": {"Rh 4d": 57, "Cl 3p": 42, "the rest": 1}, "shares_within_0.3_eV_of_the_conduction_band_bottom_percent": {"Rh 4d": 52, "Cl 3p": 42, "the rest": 6}, "shares_of_the_highest_filled_state_percent": {"Rh 4d": 56, "Cl 3p": 42, "the rest": 1}, "shares_of_the_lowest_empty_state_percent": {"Rh 4d": 54, "Cl 3p": 37, "the rest": 8}}, "ground_state": {"method": "r²SCAN+rVV10", "program": "our DFT code", "energy_above_hull_meV_per_atom": 47, "magnetic_order": "none"}, "run_times": {"this_property": ["Our DFT code, r²SCAN+rVV10 single point with density of states (12 atoms, 5×5×5 k-mesh, 11×11×11 k-mesh for the density of states): 52 s on 16 vCPUs (Intel Xeon)."]}}